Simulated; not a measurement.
{"formula": "BiCdSe2Br", "space_group": "Pnma", "property": "Bader charges", "method": {"name": "r²SCAN+rVV10, with Bader's analysis of the density", "program": "our DFT code", "known_error": "In our tests on over 100 crystals, our DFT code's and VASP's mean charges of an element differed by 0.01 e in the median, and by about 0.3 e at most, in perchlorates, where our DFT code's match a calculation with all the electrons."}, "notes": ["A Bader charge is not an oxidation state: in a salt it's usually smaller, and in an alloy it also counts how the atoms share the space.", "Our own script averages the atoms' charges, and gives any maximum of the density on a bond between two like atoms of a non-metal or metalloid to those atoms.", "The values leave out spin–orbit coupling.", "The remaining notes are on the crystal's structure and ground state.", "Without spin–orbit coupling, the gap in r²SCAN+rVV10 of a compound of Pb, Bi or Po can be far wider than the real one, as it is in PbTe and Bi₂Te₃.", "With spin–orbit coupling a gap in r²SCAN+rVV10 is usually too narrow, so it needn't be nearer the real one than the gap without."], "caution": "The crystal's structure or ground state is in some doubt; see the notes after the results.", "structure": {"cell": {"a": 10.003, "b": 4.123, "c": 13.123}, "sites": [["Bi", "4c", 0.1926, 0.25, 0.0279], ["Cd", "4c", 0.4945, 0.25, 0.7634], ["Se", "4c", 0.2511, 0.25, 0.6703], ["Se", "4c", 0.4446, 0.25, 0.3862], ["Br", "4c", 0.0743, 0.25, 0.3961]], "relaxed_in": "r²SCAN+rVV10", "starting_structure": "a measured one from the Crystallography Open Database"}, "values": {"mean_charges_e": {"Bi": 1.17, "Cd": 0.96, "Se": -0.76, "Br": -0.61}, "mean_basin_volumes_Å3": {"Bi": 24.7, "Cd": 17.6, "Se": 29.9, "Br": 33.1}}, "ground_state": {"method": "r²SCAN+rVV10", "program": "our DFT code", "energy_above_hull_meV_per_atom": 0, "magnetic_order": "none"}, "notes_on_the_results": {"notes": ["The remaining notes are on the crystal's structure and ground state.", "The ground state's band edges weren't searched for again with spin–orbit coupling, so its gap with that may be too wide."]}, "run_times": {"this_property": ["Our DFT code, r²SCAN+rVV10 single point with Bader charges (20 atoms, 72 k-points): 23 s on 16 vCPUs (AMD EPYC)."]}}